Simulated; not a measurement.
{"formula": "AgInS2", "space_group": "I-42d", "property": "the gap and the moments in HISS, a hybrid with two range separations", "method": {"name": "a middle-range hybrid, starting from the crystal as relaxed in r²SCAN", "program": "dft", "run_in": "HISS", "in_general": "HISS has exact exchange only at middle range (Lucero et al., 2012). Spin–orbit coupling and zero-point motion are left out. Allowing for those, in our tests it usually beat HSE06 in main-group semiconductors above 1.5 eV (tetrahedral ones mostly within 0.3), copper and silver halides, and wide-gap ionic crystals, though there it stays too narrow. Narrower gaps were too wide, and transition-metal oxides' by up to 3 eV. The DFT code gives the levels and the moments, and our own scripts find the band edges among them.", "caveats": ["The authors of HISS fitted its three parameters partly to the band gaps of a small set of solids, and this crystal may have been among them."]}, "notes": ["The DFT code calculated the crystal as relaxed in r²SCAN, with no atom moved, in HISS, which has exact exchange only at middle range, on PBE: at most 36%, where two electrons are 0.8 Å apart, and none where they meet or are far apart."], "structure": {"cell": {"a": 5.897, "c": 11.328}, "sites": [["Ag", "4a", 0, 0, 0], ["In", "4b", 0, 0, 0.5], ["S", "8d", 0.2618, 0.25, 0.125]], "relaxed_in": "r²SCAN", "starting_structure": "a measured one from the Crystallography Open Database"}, "values": {"band_gap_by_HISS_in_eV": 1.94, "excess_of_the_least_direct_gap_over_the_band_gap_by_HISS_in_eV": 0}, "notes_on_the_results": {"notes": ["Band gap (HISS): 1.94 eV, direct, at Γ. r²SCAN's own gap is 0.82 eV, and direct."]}, "run_times": {"this_calculation": ["HISS single point with band energies (8 atoms, 75 k-points, bands at 2 k-points): 94 s on 16 vCPUs (Intel Xeon)."]}}